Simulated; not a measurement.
{"formula": "Yb3Ge8", "space_group": "P-1", "property": "relaxed structure and formation energy", "method": {"name": "r²SCAN", "program": "dft", "known_error": "On alloys and other crystals with few anions or none in our tests, it missed measured formation enthalpies by 0.05 eV per atom and volumes by 1.5% on average. Its competing phases and elements may have used any of our builds. Put on one zero, their energies agreed within 0.13 meV per atom in nine of ten, but about one magnetic run in fifty ended in another state."}, "notes": ["The hull is built from a list of measured and predicted phases of these elements, in the same method. Most of those were relaxed by a learned potential and then loosely by DFT, which in a few left the potential's cell as it was.", "The states at the Fermi level are averaged over about 0.1 eV.", "A label such as Yb1 counts that element's sites, in the structure's order.", "The formation energy is relative to fcc Yb and diamond Ge.", "Our list of phases has no other structure of this formula, so none was compared.", "r²SCAN binds trivalent Yb too weakly, by about 0.6 eV for each Yb atom beyond its usual error, and divalent YbCl₂ by 0.4, in our tests against measurement. It also puts Yb's filled 4f levels too high, which narrows the gap of a compound of divalent Yb or closes it."], "structure": {"cell": {"a": 7.353, "b": 7.446, "c": 10.364, "alpha": 69, "beta": 70.39, "gamma": 64.64}, "sites": [["Yb", "2i", 0.162, 0.4076, 0.2262], ["Yb", "2i", 0.1715, 0.8199, 0.3721], ["Yb", "2i", 0.3192, 0.064, 0.7792], ["Ge", "2i", 0.1282, 0.8578, 0.074], ["Ge", "2i", 0.1704, 0.8038, 0.687], ["Ge", "2i", 0.1787, 0.4085, 0.93], ["Ge", "2i", 0.1784, 0.394, 0.5164], ["Ge", "2i", 0.3251, 0.0471, 0.4737], ["Ge", "2i", 0.3291, 0.0549, 0.0809], ["Ge", "2i", 0.3757, 0.6268, 0.9077], ["Ge", "2i", 0.3794, 0.4637, 0.6379]], "relaxed_in": "r²SCAN", "before_relaxation": {"source": "a measured one from the Crystallography Open Database", "space_group": "P-1", "cell": {"a": 7.307, "b": 7.415, "c": 10.365, "alpha": 69.32, "beta": 70.24, "gamma": 65.02}, "sites": [["Yb", "2i", 0.1613, 0.409, 0.2288], ["Yb", "2i", 0.1684, 0.82, 0.3736], ["Yb", "2i", 0.3197, 0.0663, 0.7795], ["Ge", "2i", 0.1271, 0.8581, 0.0741], ["Ge", "2i", 0.1696, 0.8041, 0.6909], ["Ge", "2i", 0.1787, 0.4071, 0.9308], ["Ge", "2i", 0.1805, 0.3943, 0.5197], ["Ge", "2i", 0.3267, 0.0474, 0.4734], ["Ge", "2i", 0.3289, 0.0561, 0.083], ["Ge", "2i", 0.3775, 0.6284, 0.9059], ["Ge", "2i", 0.389, 0.4651, 0.6414]]}}, "values": {"formation_energy_eV_per_atom": -0.463, "energy_above_hull_meV_per_atom": 17, "cohesive_energy_eV_per_atom": 3.84, "band_gap_eV": 0.0, "states_at_fermi_level_per_eV_per_atom": 0.64, "unenhanced_sommerfeld_coefficient_mJ_per_K2_per_mol_of_atoms": 1.51, "density_g_per_cm3": 7.82, "volume_Å3_per_atom": 21.25, "magnetic_order": "none", "formation_energy_with_spin_orbit_eV_per_atom": -0.472, "band_gap_with_spin_orbit_eV": 0.0, "states_at_fermi_level_with_spin_orbit_per_eV_per_atom": null, "dimensions_of_bonding": 3, "is_polar": false, "nearest_neighbours_Å": {"Ge–Ge": 2.47, "Yb–Ge": 2.88}, "neighbours": {"Yb1 and Yb2": "10 Ge at 2.88 to 3.33 Å [more Ge from 3.56 Å]", "Yb3": "11 Ge at 2.94 to 3.20 Å", "Ge1": "3 Ge (1 at 2.52, 1 at 2.56 and 1 at 2.57 Å) and 4 Yb at 3.02 to 3.11 Å", "Ge2": "4 Ge at 2.47 to 3.11 Å and 4 Yb at 2.88 to 3.22 Å", "Ge3": "5 Ge at 2.51 to 3.11 Å and 3 Yb (1 at 2.99, 1 at 3.03 and 1 at 3.10 Å)", "Ge4": "3 Ge (2 at 2.48 and 1 at 2.53 Å) and 5 Yb at 2.97 to 3.28 Å", "Ge5": "3 Ge (1 at 2.48, 1 at 2.56 and 1 at 2.58 Å) and 5 Yb at 2.99 to 3.31 Å", "Ge6": "3 Ge (1 at 2.49, 1 at 2.51 and 1 at 2.52 Å) and 4 Yb at 3.02 to 3.13 Å", "Ge7": "4 Ge at 2.51 to 2.78 Å and 3 Yb (1 at 2.94, 1 at 3.14 and 1 at 3.30 Å)", "Ge8": "4 Ge at 2.47 to 2.85 Å and 3 Yb (1 at 2.96, 1 at 3.05 and 1 at 3.33 Å) [1 more Yb at 3.56 Å]"}, "shortest_distances_of_other_pairs_Å": {"Yb–Yb": 3.89}, "lowest_mixture_of_other_formulas": [{"formula": "Yb3Ge5", "space_group": "P-62m", "share_of_atoms": 0.727, "formation_energy_eV_per_atom": -0.66, "structure_is_from": "the Materials Project"}, {"formula": "Ge", "share_of_atoms": 0.273}], "energy_above_that_mixture_meV_per_atom": 17}, "measured": ["Measured at an unlisted temperature: a = 7.307 Å, b = 7.415 Å, c = 10.365 Å, α = 69.32°, β = 70.24° and γ = 65.02° (Pani and Palenzona, Journal of Alloys and Compounds 360, 151, 2003; COD 1533956). The relaxed volume is 0.7% larger. In the measured cell, the relaxed fractional coordinates put every atom within 0.10 Å of its measured place.", "Measured: volume 21.10 Å³/atom (diffraction)."], "notes_on_the_results": {"notes": ["DFT reaches this structure both by itself and after a learned potential has taken the relaxation's first steps. No distortion of lower symmetry was looked for, except any that an order of spins or orbitals brings, so the crystal may be unstable against one.", "The values with spin–orbit coupling rest on a further run, with no atom moved. All the others leave it out. The states vary steeply with energy near the Fermi level, so their average can be far from the density at that level itself.", "No lower state came from starting with parallel or opposed spins. The relaxation ended with a net 0.09 μB in its cell of 22 atoms, which counts as only a trace, so the final run had no spin."]}, "run_times": {"relaxation_and_ground_state": ["The learned potential PET-MAD, first guess at the structure, which DFT may not use (22 atoms): 11 s on 4 vCPUs (AMD EPYC).", "r²SCAN single point, 14 runs: from 14 s (22 atoms, 80 k-points, light settings) to 63 s (22 atoms, 224 k-points) on 16 vCPUs (AMD EPYC), summing to 8.6 min.", "r²SCAN relaxation, 3 runs (22 atoms): from 35 s (48 k-points, 5 steps) to 3.8 min (80 k-points, spin-polarised, 7 steps) on 16 vCPUs (AMD EPYC), summing to 7.6 min.", "r²SCAN single point with band energies (22 atoms, 120 k-points, bands at 319 k-points): 75 s on 16 vCPUs (AMD EPYC).", "r²SCAN single point with density of states (22 atoms, 48 k-points, 384-point k-mesh for the density of states): 54 s on 16 vCPUs (AMD EPYC).", "r²SCAN+SOC single point with density of states (22 atoms, 48 k-points, 384-point k-mesh for the density of states): 2.8 min on 16 vCPUs (AMD EPYC).", "Together these used 5.7 vCPU-hours."]}}